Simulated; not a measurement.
{"formula": "NiPtAl2", "space_group": "P4/mmm", "property": "plasma frequency and Fermi velocity", "method": {"name": "r²SCAN", "program": "The DFT code and BoltzTraP2 26.3.1", "known_error": "In our tests on 28 metals, its plasma frequencies missed the measured ones by 13% in the median and were mostly too high, most of all in the magnets Fe and FeSn, at 1.7 and 2.6 times the measured."}, "notes": ["BoltzTraP2 interpolated the bands from 340 irreducible k-points. The sums over the Fermi surface are at 300 K, without spin–orbit coupling. The plasma frequency is Drude's, unscreened. All electrons are taken to have one mean free path λ, which isn't calculated. Correlations that make electrons heavier are left out."], "caution": "The crystal's structure or ground state is in some doubt; see the notes after the results.", "values": {"plasma_frequency_eV": 6.95, "rms_fermi_velocity_1e5_m_per_s": 7.83, "resistivity_times_mean_free_path_1e-16_ohm_m2": 8.51, "lowest_plasma_frequency_eV": 6.62, "highest_plasma_frequency_eV": 7.57, "resistivity_times_mean_free_path_along_best_axis_1e-16_ohm_m2": 8.44, "resistivity_times_mean_free_path_along_worst_axis_1e-16_ohm_m2": 8.55}, "structure": {"cell": {"a": 4.067, "c": 3.193}, "sites": [["Ni", "1a", 0, 0, 0], ["Pt", "1c", 0.5, 0.5, 0], ["Al", "2e", 0, 0.5, 0.5]], "relaxed_in": "r²SCAN", "starting_structure": "a calculated one from the Alexandria database"}, "ground_state": {"method": "r²SCAN", "program": "dft", "energy_above_hull_meV_per_atom": 73, "magnetic_order": "none"}, "notes_on_the_results": {"notes": ["The plasma frequency is 6.62 eV in the ab plane and 7.57 along c, with a root mean square of 6.95. On their own k-mesh, these sums have 0.40 states per eV and atom at the Fermi level.", "The resistivity times λ is 8.55 × 10⁻¹⁶ Ω m² in the ab plane and 8.44 along c, with a harmonic mean of 8.51.", "The remaining notes are on the crystal's structure and ground state.", "Another structure of this formula, one from Alexandria in space group Fm-3m, lies 34 meV per atom below the crystal."]}, "run_times": {"this_property": ["r²SCAN single point with band energies, 3 runs (4 atoms, 784 k-points): from 7 s (bands at 320 k-points) to 16 s (bands at 340 k-points) on 4 vCPUs (Intel Xeon), summing to 36 s.", "BoltzTraP2, band interpolation and Boltzmann transport, 2 runs (4 atoms, 3 bands): 8 s (140 irreducible k-points) and 8 s (340 irreducible k-points) on 4 vCPUs (Intel Xeon).", "Together these used 3.5 vCPU-minutes."]}}